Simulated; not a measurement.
{"formula": "Ba3Bi2Te2S4", "space_group": "R-3m", "property": "large polarons", "method": {"name": "r²SCAN+rVV10, by Fröhlich's model and Feynman's solution of it, from the band masses, the Born charges and the vibrations at Γ, with the response to a field in r²SCAN", "program": "dft", "known_error": "In our tests on six simple semiconductors and halides, the electrons' coupling lay within 20% of the value that follows from measurements in five (listed by Devreese, arXiv:cond-mat/0004497) and was half of it in CuCl (whose measured phonon we took from memory), and holes, edges of d or f bands and compounds of Pb, Bi or Po weren't tested."}, "notes": ["Spin–orbit coupling is left out. Where an edge is made of the levels of Bi or Te, other than s levels, it can change that carrier's mass severalfold, and the other values change with the mass.", "Masses are in electron masses, at the polar phonons' energy from each band edge, and α is the Fröhlich coupling. The model leaves out short-range forces, which can trap a carrier whatever its α.", "The remaining notes are on the crystal's structure and ground state.", "The ground state's two gaps alone don't show whether spin–orbit coupling has inverted the bands.", "Without spin–orbit coupling, the gap in r²SCAN+rVV10 of a compound of Pb, Bi or Po can be far wider than the real one, as it is in PbTe and Bi₂Te₃.", "With spin–orbit coupling a gap in r²SCAN+rVV10 is usually too narrow, unless the bands are inverted, so it needn't be nearer the real one than the gap without."], "caution": "Some of these results are doubtful; see the notes after them.", "values": {"electron_frohlich_coupling": null, "electron_polaron_binding_meV": null, "electron_polaron_mass_m_e": null, "hole_frohlich_coupling": null, "hole_polaron_binding_meV": null, "hole_polaron_mass_m_e": null, "mean_longitudinal_polar_phonon_meV": null}, "structure": {"cell": {"a": 4.408, "c": 63.337}, "sites": [["Ba", "3a", 0, 0, 0], ["Ba", "6c", 0, 0, 0.2737], ["Bi", "6c", 0, 0, 0.4491], ["Te", "6c", 0, 0, 0.1907], ["S", "6c", 0, 0, 0.0885], ["S", "6c", 0, 0, 0.3631]], "relaxed_in": "r²SCAN+rVV10", "starting_structure": "a calculated one, made by putting other elements into a structure from the Materials Project or the Crystallography Open Database and relaxing it with the learned potential PET-OMat"}, "ground_state": {"method": "r²SCAN+rVV10", "program": "dft", "energy_above_hull_meV_per_atom": 29, "magnetic_order": "none"}, "notes_on_the_results": {"notes": ["A polar vibration is so soft that the coupling depends on small errors in the forces. The lowest polar one lies at 31 cm⁻¹, and its kinetic energy is 46% Ba and 39% Bi. Adding (2.5 meV)² to the square of each vibration's energy changes the coupling by more than our limit of 8%.", "ε∞ is 8.63 and ε₀ is 33.0, and 1/ε∞ − 1/ε₀, as a mean over directions, is 0.0844. The longitudinal polar modes that screen most lie between 5 and 32 meV. One mean stands for them only roughly. Of all this, only ε∞ counts as a value.", "Electrons, at Γ: the conductivity mass is 0.24, and α uses ⟨√m⟩² = 0.29. Summed over the polar modes, α is 1.22, and with a mean phonon of 21 meV the length √(ħ/2mω) is 24.9 Å. The polaron is bound by 26.3 meV, and its mass is 0.31. With the band's anisotropy, the coupling is taken to add to the polaron's mass as α = 1.49 would in a round band. By direction and band, the masses run from about 0.17 to 1.5 or more, so one mass stands for them only roughly. None of these numbers for the electrons counts as a value, since they rest on that soft vibration.", "Holes, at Γ: the conductivity mass is 0.93, and α uses ⟨√m⟩² = 1.4. Summed over the polar modes, α is 2.63, and with a mean phonon of 22 meV the length √(ħ/2mω) is 11.4 Å. The polaron is bound by 58.9 meV, and its mass is 1.9. With the band's anisotropy, the coupling is taken to add to the polaron's mass as α = 3.27 would in a round band. By direction and band, the masses run from about 0.73 to 18 or more, so one mass stands for them only roughly. None of these numbers for the holes counts as a value, since they rest on that soft vibration, and since their band is so far from a parabola that the fitted conductivity mass may be far too light.", "With so narrow a calculated gap, ε∞ and a light band's mass can be far off, and the polarons' values with them."]}, "run_times": {"this_property": ["r²SCAN+rVV10 finite-difference Γ-point phonons with their ground state, 2 runs (11 atoms): 48 s (100 k-points) and 1.8 min (242 k-points) on 16 vCPUs (AMD EPYC).", "r²SCAN DFPT permittivity and Born charges with their ground state (11 atoms, 100 k-points, further k-points of its own for the field's response): 45 s on 16 vCPUs (AMD EPYC).", "r²SCAN+rVV10 single point with band energies (11 atoms, 100 k-points, bands at 56 k-points): 10 s on 16 vCPUs (AMD EPYC).", "Together these used 57 vCPU-minutes."]}}